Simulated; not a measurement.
{"formula": "LaNi3PdB", "space_group": "P6/mmm", "property": "electric field gradients and quadrupole couplings", "method": {"name": "r²SCAN", "program": "our DFT code", "known_error": "In our tests on 74 crystals, 83 quadrupole couplings of various elements lay typically 10% from the measured ones, and within 25% four times in five, though small ones can be far off."}, "notes": ["The gradients are for atoms at rest. Vzz is the tensor's principal value of largest size. A coupling is the size of eQVzz/h, for the isotope's tabulated quadrupole moment Q (Stone, IAEA, INDC(NDS)-0833, 2021). A site's number counts its element's sites in the structure's order.", "The gradient at Pd is what is left of large parts that cancel. In our repeats of gradients over 0.3 × 10²¹ V/m² that passed our other checks, our DFT code's and VASP's sizes differed by over a quarter at 3 of 36 sites of Pd and 12 of 55 of Pt.", "The gradient at Ni is less sure than the known error says. In our repeats of gradients over 0.3 × 10²¹ V/m² that passed our other checks, our DFT code's and VASP's sizes differed by over a quarter at 17 of 48 sites of Ni and 12 of 44 of Ir, against 4% of all others."], "caution": "Some of these results are doubtful; see the notes after them.", "values": {"sites": {"La1": {"Vzz_1e21_V_per_m2": 16.4, "asymmetry": 0.0, "isotope": "139La", "quadrupole_coupling_size_MHz": 81.6, "highest_NQR_line_MHz": 17.5}, "La2": {"Vzz_1e21_V_per_m2": 29.1, "asymmetry": 0.0, "isotope": "139La", "quadrupole_coupling_size_MHz": 145, "highest_NQR_line_MHz": 31.1}, "Ni": {"Vzz_1e21_V_per_m2": 3.95, "asymmetry": 0.51, "isotope": "61Ni", "quadrupole_coupling_size_MHz": 15.5, "highest_NQR_line_MHz": 8.07}, "Pd": {"Vzz_1e21_V_per_m2": -8.63, "asymmetry": 0.0, "isotope": "105Pd", "quadrupole_coupling_size_MHz": 138, "highest_NQR_line_MHz": 41.3}, "B": {"Vzz_1e21_V_per_m2": -0.38, "asymmetry": 0.0, "Vzz_axis": "along c", "isotope": "11B", "quadrupole_coupling_size_MHz": 0.377, "highest_NQR_line_MHz": 0.189}}}, "structure": {"cell": {"a": 5.164, "c": 7.155}, "sites": [["La", "1a", 0, 0, 0], ["La", "1b", 0, 0, 0.5], ["Ni", "6i", 0.5, 0, 0.3077], ["Pd", "2c", "1/3", "2/3", 0], ["B", "2d", "1/3", "2/3", 0.5]], "relaxed_in": "r²SCAN", "starting_structure": "a calculated one from the Open Quantum Materials Database"}, "ground_state": {"method": "r²SCAN", "program": "our DFT code", "energy_above_hull_meV_per_atom": 1, "magnetic_order": "none"}, "notes_on_the_results": {"notes": ["By Löwdin's projections, B's p orbital along the axis of Vzz holds 1.01 electrons, and the two across it 0.89 each on average. These counts move charge from anions to cations, so they compare only between sites with like neighbours, and to about 0.03 electron. In our tests an imbalance of under 0.2 electron followed the gradient poorly.", "At La1, La2, Ni and Pd, a coarser mesh of k-points may change the gradient by up to a quarter, or by 0.04 × 10²¹ V/m² where it is small."]}, "run_times": {"this_property": ["Our DFT code, r²SCAN single point with electric field gradients (12 atoms, 1,323 k-points): 12 s on 16 vCPUs (AMD EPYC).", "Our DFT code, r²SCAN single point with electric field gradients (12 atoms, 700 k-points): 24 s on 4 vCPUs (AMD EPYC).", "Our DFT code, r²SCAN single point (12 atoms, 700 k-points): 37 s on 4 vCPUs (AMD EPYC).", "Together these used 7.3 vCPU-minutes."]}}